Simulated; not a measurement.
{"formula": "KF", "space_group": "Fm-3m", "property": "a first look at the phonon spectrum and its stability", "method": {"name": "harmonic phonons in a learned potential, starting from the crystal as relaxed in r²SCAN", "program": "the learned potential PET-MAD", "settings": {"potential": "PET-MAD"}, "run_in": "PET-MAD", "by_quantity": ["standard entropy: PET-MAD, harmonic, on a structure that the potential relaxed and DFT didn't, at 298 K", "heat capacity: PET-MAD, harmonic, at constant volume, on a structure that the potential relaxed and DFT didn't, at 298 K", "highest phonon at Γ without LO–TO splitting: PET-MAD, harmonic, on a structure that the potential relaxed and DFT didn't"], "in_general": "The potential, and not DFT, relaxes the crystal. Force constants come from moving each atom in a supercell. A potential has no electric fields or spins, so the LO–TO splitting is missing. In PET-MAD, 14 of 217 non-magnetic crystals known at room temperature have imaginary modes, and nine in ten of the stable ones' entropies lie within 8% of measured ones (CRC Handbook; Robie and Hemingway, 1995). The potential gives the forces, and no DFT is run. Our own scripts relax the crystal, and find the force constants and frequencies at the calculated wavevectors. phonopy interpolates, and the scripts sum over its modes."}, "notes": ["Harmonic phonons in the learned potential PET-MAD, which learned r²SCAN, from moving each atom in a supercell at least 18 Å across. The potential itself relaxed the crystal, to 18.80 Å³ per atom, and every value here is for that structure, which DFT didn't relax. The potential has no electric fields, so a polar insulator's LO–TO splitting is missing, and the top of its spectrum may be too low.", "Dispersion: every mode's frequency in cm⁻¹ along three lines from Γ, in the reciprocal axes of the conventional cell, up to the wave that doubles the primitive cell. A point with * is interpolated."], "structure": {"cell": {"a": 5.318}, "sites": [["K", "4a", 0, 0, 0], ["F", "4b", 0.5, 0.5, 0.5]], "relaxed_in": "r²SCAN", "starting_structure": "a measured one from the Crystallography Open Database"}, "values": {"has_no_imaginary_phonon_by_a_learned_potential": true, "lowest_optical_phonon_at_Γ_(negative_if_imaginary)_by_a_learned_potential_in_cm⁻¹": 204, "highest_phonon_at_Γ_without_the_LO_shift_by_a_learned_potential_in_cm⁻¹": 204, "lowest_phonon_among_the_waves_that_double_the_cell_(negative_if_imaginary)_by_a_learned_potential_in_cm⁻¹": 96, "most_imaginary_phonon_(negative_or_0_if_there_is_none)_by_a_learned_potential_in_cm⁻¹": 0, "top_of_the_phonon_spectrum_by_a_learned_potential_in_cm⁻¹": 314, "mean_phonon_frequency_by_a_learned_potential_in_cm⁻¹": 171, "ratio_of_the_lowest_phonon_gap's_upper_edge_to_its_lower_(1_if_there_is_no_gap)_by_a_learned_potential": 1, "zero-point_energy_by_a_learned_potential_in_meV_per_atom": 31.8, "vibrational_entropy_at_298_K_by_a_learned_potential_in_J/(K·mol_of_atoms)": 32.0, "harmonic_heat_capacity_at_298_K_by_a_learned_potential_in_J/(K·mol_of_atoms)": 23.5}, "notes_on_the_results": {"notes": ["Stability: no mode is imaginary at the wavevectors that were calculated, and the interpolation finds none between them, though it can miss a weak instability to a uniform strain.", "At Γ the optical modes are at 204 (×3) cm⁻¹. The whole spectrum's top is 314 cm⁻¹.", "On the zone's boundary, where a wave doubles the cell, the lowest mode at each point is 96 cm⁻¹ at X and 125 cm⁻¹ at L. The softest has 70% of its kinetic energy on K and 30% on F, and moves the atoms mostly across the wavevector.", "The spectrum has no gap wider than 6 cm⁻¹.", "The mean frequency is 171 cm⁻¹. By element it is 145 for K and 198 for F. At 298 K the root-mean-square displacement along one axis is 0.116 Å for K and 0.123 Å for F.", "The zero-point energy is 31.8 meV per atom, and the vibrational free energy, with it, is −17 meV per atom at 298 K, −147 at 600 K and −378 at 1000 K. At 298 K the entropy is 32.0 and the heat capacity at constant volume 23.5 J/(K·mol of atoms), which is 94% of 3R. These leave out anharmonicity, thermal expansion and any part of the electrons or spins.", "Along (ζ, 0, 0), ζ = 0: 0 (×3), 204 (×3); ζ = 1/4*: 46 (×2), 81, 209 (×2), 272; ζ = 1/2: 68 (×2), 151, 204 (×2), 267; ζ = 3/4*: 88 (×2), 181, 203 (×2), 227; ζ = 1: 96 (×2), 171, 205 (×2), 223.", "Along (ζ, ζ, 0), ζ = 0: as above; ζ = 1/4: 54, 75, 104, 195, 205, 311; ζ = 1/2: 107, 124, 173, 179, 209, 258; ζ = 3/4: 113, 147, 153, 194, 218, 219; ζ = 1: 96 (×2), 171, 205 (×2), 223.", "Along (ζ, ζ, ζ), ζ = 0: as above; ζ = 1/8*: 47 (×2), 63, 204 (×2), 274; ζ = 1/4*: 84 (×2), 117, 198 (×2), 313; ζ = 3/8*: 112 (×2), 179, 185 (×2), 277; ζ = 1/2: 125 (×2), 179 (×2), 203, 266."]}, "run_times": {"this_calculation": ["The learned potential PET-MAD, relaxation, and finite-displacement phonons in a supercell (256 atoms, 12 displacements): 19 s on 4 vCPUs (AMD EPYC).", "phonopy, phonon spectrum and thermal properties from given force constants (2 atoms): 2 s on 4 vCPUs (AMD EPYC).", "phonopy, phonon dispersion from given force constants (2 atoms): 2 s on 4 vCPUs (AMD EPYC).", "Together these used 92 vCPU-seconds."]}}